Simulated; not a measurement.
{"formula": "GeSi7O16", "space_group": "P3_121", "property": "quasiparticle band gap", "method": {"name": "G₀W₀ from r²SCAN, without phonons or spin–orbit coupling, but for the values that name the coupling", "program": "dft", "known_error": "In our tests on 11 crystals to which it gave over 7 eV, G₀W₀ from r²SCAN missed the measured band gap by 0.45 eV on average and by up to 0.9, and was too wide in all five oxides and too narrow in three of four fluorides."}, "notes": ["Whether the gap is direct is left open, since the calculated cell is nearly 8 copies of a smaller one, whose bands it folds together.", "For the gap with spin–orbit coupling, each band edge is moved as the coupling moves it in r²SCAN.", "Excitons absorb light below this gap: by some tens of meV in a covalent semiconductor, by up to several tenths of an eV in an oxide, and by 1 to 4 eV where molecular ions or separate groups, such as NO₂⁻ or VO₄³⁻, hold them.", "The DFT code gives the quasiparticle levels, and our own scripts extrapolate them in plane waves and k-points and interpolate them onto a denser mesh of k-points."], "caution": "Some of these results are doubtful; see the notes after them.", "structure": {"cell": {"a": 9.863, "c": 10.869}, "sites": [["Ge", "3a", 0.2342, 0, "1/3"], ["Si", "3a", 0.7353, 0, "1/3"], ["Si", "3b", 0.236, 0, "5/6"], ["Si", "3b", 0.7286, 0, "5/6"], ["Si", "6c", 0.2319, 0.5015, 0.3364], ["Si", "6c", 0.2345, 0.501, 0.8372], ["O", "6c", 0.0569, 0.8515, 0.28], ["O", "6c", 0.0657, 0.3689, 0.7857], ["O", "6c", 0.0721, 0.3667, 0.2747], ["O", "6c", 0.0735, 0.8663, 0.7739], ["O", "6c", 0.1336, 0.7057, 0.6092], ["O", "6c", 0.1417, 0.7081, 0.1136], ["O", "6c", 0.2057, 0.6379, 0.3937], ["O", "6c", 0.2106, 0.6373, 0.8961]], "relaxed_in": "r²SCAN", "starting_structure": "an ordered model of a disordered alloy, made by putting other elements into a structure from the Materials Project or the Crystallography Open Database and relaxing it with the learned potential PET-OMat"}, "values": {"band_gap_eV": 9.26, "gap_type": null, "least_direct_gap_eV": null, "numerical_error_eV": 0.09, "quasiparticle_weight_at_valence_top": 0.82, "quasiparticle_weight_at_conduction_bottom": 0.87, "gap_between_the_same_states_in_r²SCAN_eV": 6.07, "gap_between_the_same_states_with_bare_exchange_eV": 16.2, "band_gap_with_spin_orbit_eV": 9.26}, "ground_state": {"method": "r²SCAN", "program": "dft", "energy_above_hull_meV_per_atom": 13, "band_gap_eV": 6.07, "magnetic_order": "none"}, "notes_on_the_results": {"notes": ["Those differ slightly, which adds to the error of any difference between the runs, and can by itself fail a check.", "On 9 k-points, with the screening and the empty bands cut off at 100 eV, G₀W₀'s gap is an unconverged 8.72 eV. Extrapolating the mesh, from 4 and 9 points, changes that by 0.00 eV. Extrapolating the basis, by runs with harder PAW files and cutoffs of up to 260 eV on a coarser mesh, and by a remainder that is fitted to higher cutoffs in small cells, changes it by +0.54 eV. The numerical error is about ±0.09 eV, mostly from the basis.", "Leaving out phonons usually makes so wide a gap wider than the real one, but G₀W₀ itself can fall short here, and the two errors then partly cancel: against measured gaps with the phonons' narrowing removed, G₀W₀ from r²SCAN was 0.3 eV too narrow in MgO and 0.9 in LiF.", "Spin–orbit coupling changes r²SCAN's gap by under 0.02 eV."]}, "run_times": {"this_property": ["G₀W₀@r²SCAN quasiparticle energies with their ground state, 2 runs (72 atoms, 2,286 bands, 100 eV screening cutoff): 19 s (1 k-point) and 83 s (4 k-points) on 16 vCPUs.", "G₀W₀@r²SCAN quasiparticle energies with their ground state (72 atoms, 9 k-points, 2,286 bands, 100 eV screening cutoff): 2.5 min on 60 vCPUs (Intel Xeon).", "G₀W₀@r²SCAN quasiparticle energies with their ground state (72 atoms, 1 k-point, 2,444 bands, 105 eV screening cutoff): 8.6 min on 16 vCPUs (Intel Xeon).", "G₀W₀@r²SCAN quasiparticle energies with their ground state, 2 runs (72 atoms, 1 k-point): 8.6 min (4,614 bands, 165 eV screening cutoff) and 2.2 h (8,924 bands, 260 eV screening cutoff) on 60 vCPUs (Intel Xeon).", "r²SCAN single point with band energies (72 atoms, 18 k-points, bands at 2 k-points): 16 s on 16 vCPUs (Intel Xeon).", "r²SCAN+SOC single point with band energies (72 atoms, 18 k-points, with a search for the band edges over many further k-points): 2.0 min on 16 vCPUs (Intel Xeon).", "Together these used 146 vCPU-hours."]}}